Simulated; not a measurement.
{"formula": "C7H10CoN2O11", "space_group": "P-1", "property": "effective masses", "method": {"name": "r²SCAN+U+rVV10 without spin–orbit coupling or phonons, as the bare bands' conductivity masses, averaged over each edge's carriers at 300 K", "program": "The DFT code and BoltzTraP2 26.3.1"}, "notes": ["A carrier's mass is the harmonic mean over directions.", "The distance to the next band is the least at one k-point, among the states within 0.1 eV of the edge.", "A density-of-states mass is that of one band with both spins which would hold as many carriers.", "The moments are held in their order, which a real crystal may have lost at 300 K. Another order, even of nearly the same energy, can halve or double a heavy mass.", "Values are capped at 50 mₑ. A heavier mass is only rough, and the interpolation's noise can make it far too light.", "These masses can depend strongly on the U, and with the same U two codes differed by a quarter in one of our tests. Real carriers in such a crystal may hop as small polarons, which are left out.", "Coordinates of k are in the reciprocal axes of the conventional cell.", "The remaining notes are on the crystal's structure and ground state.", "In our tests on oxides, the gap in r²SCAN with a U missed measured ones by 0.5 eV on average, and was about as often too wide as too narrow.", "r²SCAN+U+rVV10 can choose the wrong magnetic order, or give one to a crystal that really has none."], "caution": "Some of these results are doubtful; see the notes after them.", "values": {"electron_mass_mₑ": 28, "electron_masses_by_direction_mₑ": {"at 14° from the normal to the ac plane": 16, "at 18° from the normal to the bc plane": 29, "at 8° from c": "over 50"}, "electron_density_of_states_mass_mₑ": 13, "effective_density_of_conduction_states_at_300_K_per_cm3": 1.2e+21, "conduction_bottom_at": "near k = (0.38, −0.38, 0.22)", "distance_to_the_next_conduction_band_of_its_spin_eV": 0.01, "distance_to_the_conduction_bottom_of_the_other_spin_eV": 0.01, "hole_mass_mₑ": 42, "hole_masses_by_direction_mₑ": {"at 20° from the normal to the ab plane": 18, "at 2° from the normal to the ac plane": "over 50", "at 20° from a": "over 50"}, "hole_density_of_states_mass_mₑ": 10, "effective_density_of_valence_states_at_300_K_per_cm3": 8.2e+20, "valence_top_at": "zone-boundary point k = (0, 0.5, −0.5)", "distance_to_the_next_valence_band_of_its_spin_eV": 0.2, "distance_to_the_valence_top_of_the_other_spin_eV": 0.11}, "structure": {"cell": {"a": 6.603, "b": 7.619, "c": 11.274, "alpha": 93.2, "beta": 96.71, "gamma": 93.8}, "sites": [["N", "2i", 0.1322, 0.6916, 0.3446], ["N", "2i", 0.3348, 0.231, 0.5891], ["H", "2i", 0.1121, 0.4153, 0.9524], ["H", "2i", 0.1204, 0.6077, 0.6537], ["H", "2i", 0.1488, 0.5672, 0.8629], ["H", "2i", 0.212, 0.8915, 0.5445], ["H", "2i", 0.2252, 0.8817, 0.8289], ["H", "2i", 0.3307, 0.6423, 0.7346], ["H", "2i", 0.3423, 0.0494, 0.9026], ["H", "2i", 0.3711, 0.3723, 0.3832], ["H", "2i", 0.3602, 0.7768, 0.0991], ["H", "2i", 0.4464, 0.2652, 0.8168], ["Co", "1a", 0, 0, 0], ["Co", "1e", 0.5, 0.5, 0], ["C", "2i", 0.1901, 0.8785, 0.3527], ["C", "2i", 0.1994, 0.9688, 0.2444], ["C", "2i", 0.2269, 0.9632, 0.4652], ["C", "2i", 0.2698, 0.1526, 0.26], ["C", "2i", 0.2883, 0.2577, 0.1525], ["C", "2i", 0.2906, 0.1413, 0.4738], ["C", "2i", 0.3172, 0.2345, 0.3724], ["O", "2i", 0.0534, 0.6287, 0.4287], ["O", "2i", 0.1496, 0.8895, 0.142], ["O", "2i", 0.1503, 0.2325, 0.065], ["O", "2i", 0.1644, 0.6025, 0.2559], ["O", "2i", 0.1925, 0.6817, 0.7202], ["O", "2i", 0.1958, 0.5206, 0.9395], ["O", "2i", 0.2506, 0.9446, 0.9073], ["O", "2i", 0.2976, 0.1506, 0.6781], ["O", "2i", 0.4083, 0.3843, 0.5974], ["O", "2i", 0.4393, 0.3688, 0.1557], ["O", "2i", 0.5016, 0.7435, 0.0992]], "relaxed_in": "r²SCAN+U+rVV10 (U = 2.3 eV on Co)", "starting_structure": "a measured one from the Crystallography Open Database"}, "ground_state": {"method": "r²SCAN+U+rVV10", "program": "dft", "energy_above_hull_meV_per_atom": 335, "magnetic_order": "ferromagnetic", "kind_of_order_is_decided_in_this_method": false}, "notes_on_the_results": {"notes": ["Electrons, whose edge lies at a point near k = (0.38, −0.38, 0.22): 15.6 mₑ at 14° from the normal to the ac plane, 29.2 at 18° from the normal to the bc plane and 100 at 8° from c, with a harmonic mean of 27.7. Their density-of-states mass, that of one band with both spins which would hold as many carriers as all their valleys do, is 13.4 mₑ. At the edge's own wavevector, the next band of its spin lies 0.08 eV higher. Among the states within 0.1 eV of the edge, that vertical distance falls to about 0.01 eV. The other spin's edge lies about 0.01 eV higher.", "The valence band comes within 0.02 eV of its top at a point near k = (0.38, −0.38, 0.22) too.", "Holes, whose edge lies at the zone-boundary point k = (0, 0.5, −0.5): 17.9 mₑ at 20° from the normal to the ab plane, 87 at 2° from the normal to the ac plane and 220 at 20° from a, with a harmonic mean of 41.7. Their band comes within 0.02 eV of that edge at a point near k = (0.38, −0.38, 0.22), where the gap counts as direct. Their density-of-states mass, that of one band with both spins which would hold as many carriers as all their valleys do, is 10.2 mₑ. At the edge's own wavevector, the next band of its spin lies 0.24 eV lower. Among the states within 0.1 eV of the edge, that vertical distance falls to about 0.20 eV. The other spin's edge lies about 0.11 eV lower.", "The remaining notes are on the crystal's structure and ground state.", "Its volume ends 5% smaller than in the measured structure from which it began. The calculation leaves out thermal and zero-point expansion.", "The magnetic order is undecided, since the lowest states are too close to rank with confidence."], "on_the_method": {"known_error": "We have no test on magnets or on bands as narrow as its electrons' and holes', whose masses depend strongly on the functional and the U, and whose real carriers often hop as small polarons."}}, "run_times": {"this_property": ["r²SCAN+U+rVV10 single point with band energies, 6 runs (62 atoms, 96 k-points, spin-polarised): from 80 s (bands at 55 k-points) to 6.3 min (bands at 233 k-points) on 16 vCPUs (Intel Xeon), summing to 20 min.", "BoltzTraP2, band interpolation and Boltzmann transport (62 atoms, 13 bands, 319 irreducible k-points): 5 s on 4 vCPUs (Intel Xeon).", "Together these used 5.3 vCPU-hours."]}}